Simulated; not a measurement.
{"formula": "CaAl2Si2O8", "space_group": "P2_1", "property": "band gap", "method": {"name": "HSE06, without phonons or spin–orbit coupling, but for the values that name the coupling", "program": "dft"}, "values": {"band_gap_eV": 6.63, "gap_type": "direct", "valence_top_at": "Γ", "conduction_bottom_at": "Γ", "least_direct_gap_eV": 6.63, "band_gap_with_spin_orbit_eV": 6.63}, "structure": {"cell": {"a": 4.85, "b": 8.586, "c": 8.233, "beta": 90.25}, "sites": [["Ca", "2a", 0.1368, 0, 0.2501], ["Al", "2a", 0.1006, 0.6681, 0.4356], ["Al", "2a", 0.3988, 0.3711, 0.0708], ["Si", "2a", 0.0949, 0.6824, 0.0486], ["Si", "2a", 0.3894, 0.3587, 0.4494], ["O", "2a", 0.0023, 0.1725, 0.7655], ["O", "2a", 0.1728, 0.2106, 0.0681], ["O", "2a", 0.1895, 0.2054, 0.442], ["O", "2a", 0.2186, 0.5003, 0.5379], ["O", "2a", 0.2318, 0.5263, 0.9701], ["O", "2a", 0.3046, 0.8309, 0.0418], ["O", "2a", 0.339, 0.8228, 0.4405], ["O", "2a", 0.4758, 0.411, 0.2704]], "relaxed_in": "r²SCAN", "starting_structure": "a calculated one from the Open Quantum Materials Database"}, "ground_state": {"method": "r²SCAN", "program": "dft", "energy_above_hull_meV_per_atom": 4, "band_gap_eV": 5.48, "magnetic_order": "none"}, "notes_on_the_results": {"notes": ["Spin–orbit coupling doesn't change the gap in r²SCAN on this structure, and so is taken not to change HSE06's."], "on_the_method": {"known_error": "In our tests on 19 crystals other than halides to which it gave over 6 eV, HSE06 missed the measured gap, mostly an edge of absorption, by 0.65 eV on average, and was usually too narrow."}}, "run_times": {"this_property": ["HSE06 single point with band energies (26 atoms, 16 k-points, bands at 4 k-points): 44 s on 16 vCPUs (AMD EPYC).", "r²SCAN+SOC single point with band energies (26 atoms, 36 k-points, with a search for the band edges over many further k-points): 2.1 min on 16 vCPUs (AMD EPYC).", "Together these used 46 vCPU-minutes.", "Of these, the runs added for a study of the band edges with spin–orbit coupling (methods run: r²SCAN+SOC) used 34 vCPU-minutes.", "A calculation may also rest on runs that weren't added for it."]}}